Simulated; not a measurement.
{"formula": "Rh5ZnAl4", "space_group": "P4/mmm", "property": "relaxed structure and formation energy", "method": {"name": "r²SCAN", "program": "dft", "known_error": "On alloys and other crystals with few anions or none in our tests, it missed measured formation enthalpies by 0.05 eV per atom and volumes by 1.5% on average. Its competing phases and elements may have used one too. Put on one zero, their energies agreed within 0.13 meV per atom in nine of ten, but about one magnetic run in fifty ended in another state."}, "notes": ["A learned potential took the relaxation's first steps, and DFT finished it. No distortion of lower symmetry was looked for, except any that an order of spins or orbitals brings, so the crystal may be unstable against one.", "The hull is built from a list of measured and predicted phases of these elements, in the same method. Most of those were relaxed by a learned potential and then loosely by DFT, which in a few left the potential's cell as it was.", "In our tests the cohesive energies of 22 transition metals missed by 0.4 eV per atom on average, and a compound carries its elements' errors in proportion.", "The states at the Fermi level are averaged over about 0.1 eV.", "A label such as Rh1 counts that element's sites, in the structure's order.", "The formation energy is relative to fcc Rh, hcp Zn and fcc Al.", "Our list of phases has no other structure of this formula, so none was compared."], "structure": {"cell": {"a": 2.975, "c": 14.914}, "sites": [["Rh", "1a", 0, 0, 0], ["Rh", "2g", 0, 0, 0.1988], ["Rh", "2g", 0, 0, 0.3968], ["Zn", "1d", 0.5, 0.5, 0.5], ["Al", "2h", 0.5, 0.5, 0.1007], ["Al", "2h", 0.5, 0.5, 0.3026]], "relaxed_in": "r²SCAN", "before_relaxation": {"source": "a calculated one from the Open Quantum Materials Database", "space_group": "P4/mmm", "cell": {"a": 3.003, "c": 15.081}, "sites": [["Rh", "1a", 0, 0, 0], ["Rh", "2g", 0, 0, 0.1983], ["Rh", "2g", 0, 0, 0.3955], ["Zn", "1d", 0.5, 0.5, 0.5], ["Al", "2h", 0.5, 0.5, 0.1006], ["Al", "2h", 0.5, 0.5, 0.3024]]}}, "values": {"formation_energy_eV_per_atom": -1.063, "energy_above_hull_meV_per_atom": 4, "cohesive_energy_eV_per_atom": 5.37, "band_gap_eV": 0.0, "states_at_fermi_level_per_eV_per_atom": 0.16, "unenhanced_sommerfeld_coefficient_mJ_per_K2_per_mol_of_atoms": 0.39, "density_g_per_cm3": 8.65, "volume_Å3_per_atom": 13.2, "magnetic_order": "none", "dimensions_of_bonding": 3, "is_polar": false, "nearest_neighbours_Å": {"Rh–Al": 2.53, "Rh–Zn": 2.61}, "neighbours": {"Rh1": "8 Al at 2.58 Å and 6 Rh at 2.97 Å", "Rh2": "8 Al (4 at 2.56 and 4 at 2.61 Å) and 6 Rh (1 at 2.95 and 5 at 2.97 Å)", "Rh3": "4 Al at 2.53 Å, 4 Zn at 2.61 Å and 6 Rh (1 at 2.95, 4 at 2.97 and 1 at 3.08 Å)", "Zn": "8 Rh at 2.61 Å, 2 Al at 2.94 Å and 4 Zn at 2.97 Å", "Al1": "8 Rh (4 at 2.56 and 4 at 2.58 Å) and 6 Al (4 at 2.97, 1 at 3.00 and 1 at 3.01 Å)", "Al2": "8 Rh (4 at 2.53 and 4 at 2.61 Å), 1 Zn at 2.94 Å and 5 Al (4 at 2.97 and 1 at 3.01 Å)"}, "lowest_mixture_of_other_formulas": [{"formula": "Rh6ZnAl5", "space_group": "Cmmm", "share_of_atoms": 0.6, "formation_energy_eV_per_atom": -1.087, "structure_is_from": "Alexandria"}, {"formula": "Rh4ZnAl3", "space_group": "I4/mmm", "share_of_atoms": 0.4, "formation_energy_eV_per_atom": -1.037, "structure_is_by_analogy": true}], "energy_above_that_mixture_meV_per_atom": 4}, "notes_on_the_results": {"notes": ["The relaxed crystal is itself among the listed phases, one from OQMD.", "No lower state came from starting with parallel spins."]}, "run_times": {"relaxation_and_ground_state": ["The learned potential PET-MAD, first guess at the structure, which DFT may not use (10 atoms): 14 s on 4 vCPUs (AMD EPYC).", "r²SCAN single point, 5 runs (10 atoms): from 9 s (288 k-points, light settings) to 13 s (64 k-points, spin-polarised) on 4 vCPUs (AMD EPYC), summing to 58 s.", "r²SCAN relaxation (10 atoms, 324 k-points, 7 steps): 8 s on 16 vCPUs (AMD EPYC).", "r²SCAN single point with band energies (10 atoms, 507 k-points, bands at 169 k-points): 11 s on 16 vCPUs (AMD EPYC).", "Together these used 9.9 vCPU-minutes."]}}